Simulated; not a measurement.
{"formula": "CsNpSe2F", "space_group": "P2_1/m", "property": "electric field gradients and quadrupole couplings", "method": {"name": "r²SCAN+rVV10", "program": "dft", "known_error": "In our tests on 74 crystals, none a known magnet or with a U, 83 quadrupole couplings lay typically 10% from the measured ones, but small ones can be far off, and in four salts with nearly degenerate d orbitals Fe's Mössbauer splittings were mostly 1.6 to 3 times too large."}, "notes": ["The gradients are for atoms at rest. Vzz is the tensor's principal value of largest size. A coupling is the size of eQVzz/h, for the isotope's tabulated quadrupole moment Q (Stone, IAEA, INDC(NDS)-0833, 2021). A site's number counts its element's sites in the structure's order.", "Spin–orbit coupling is left out, which can move the gradients at and beside Np. In our tests it moved some heavy elements' by next to nothing, and Bi's in Bi₂Se₃ by over half.", "The gradients are those of the magnetic state, whose order, uneven filling of the orbitals or slight distortion can give a site a gradient or an asymmetry that the structure's symmetry forbids. Where it makes a site's atoms differ, the largest is given. An NQR line leaves out the hyperfine field of that order, which would split it.", "The remaining notes are on the crystal's structure and ground state.", "A partly filled 5f shell has several states in r²SCAN, and a calculation can end in one that is up to 0.1 eV per atom above the lowest, with another gap and another ranking of the magnetic orders.", "The ground state's moments on neptunium are the spins alone, without the orbital moments that spin–orbit coupling brings. The real moments on neptunium, and their order, may be quite different, or they may vanish.", "r²SCAN puts the filled 5f levels of neptunium too high and the empty ones too low, so the real gap may be much wider than r²SCAN's.", "With spin–orbit coupling a gap in r²SCAN+rVV10 is usually too narrow, so it needn't be nearer the real one than the gap without.", "r²SCAN+rVV10 can choose the wrong magnetic order, or give one to a crystal that really has none."], "caution": "Some of these results are doubtful; see the notes after them.", "structure": {"cell": {"a": 8.088, "b": 4.225, "c": 9.607, "beta": 105.44}, "sites": [["Cs", "2e", 0.2018, 0.25, 0.3199], ["Np", "2e", 0.3182, 0.25, 0.8355], ["Se", "2e", 0.673, 0.25, 0.3538], ["Se", "2e", 0.6846, 0.25, 0.9615], ["F", "2e", 0.0475, 0.25, 0.7769]], "relaxed_in": "r²SCAN+rVV10", "starting_structure": "a calculated one from the Alexandria database"}, "values": {"sites": {"Cs": {"Vzz_1e21_V_per_m2": -3.27, "asymmetry": 0.13, "Vzz_axis": "at 47° to its shortest bond (to F)", "isotope": "133Cs", "quadrupole_coupling_size_MHz": 0.271, "highest_NQR_line_MHz": 0.058}, "Np": {"Vzz_1e21_V_per_m2": null}, "Se1": {"Vzz_1e21_V_per_m2": 2.16, "asymmetry": 0.9}, "Se2": {"Vzz_1e21_V_per_m2": -2.52, "asymmetry": 0.03}, "F": {"Vzz_1e21_V_per_m2": 2.92, "asymmetry": 0.09}}}, "ground_state": {"method": "r²SCAN+rVV10", "program": "dft", "energy_above_hull_meV_per_atom": 12, "magnetic_order": "antiferromagnetic", "kind_of_order_is_decided_in_this_method": false}, "notes_on_the_results": {"notes": ["In 10²¹ V/m², Vzz comes out as +20.6 (asymmetry 0.89) at Np. That isn't given as a value, since the f shell may be partly filled, and this calculation can't be relied on for which of its orbitals are filled.", "Where the asymmetry is near 1, Vzz's sign and axis say little.", "The remaining notes are on the crystal's structure and ground state.", "The magnetic order is undecided, since the lowest states are too close to rank with confidence."]}, "run_times": {"this_property": ["r²SCAN+rVV10 single point with electric field gradients (10 atoms, 144 k-points, spin-polarised): 2.7 min on 16 vCPUs (Intel Xeon)."]}}